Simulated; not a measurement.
{"formula": "K2MnGeTe4", "space_group": "I-42m", "property": "magnetic ordering temperature, exchange couplings and magnons", "method": {"name": "r²SCAN+rVV10 fit to collinear orders' energies, with a classical Monte Carlo", "program": "The DFT code and UppASD 6.0.2", "known_error": "On insulators in our tests, it came within a quarter of the measured ordering temperature for 8 of 17, and was mostly too high."}, "notes": ["These values belong to the calculated collinear order, which may well not be the real one, and another order would have others.", "The couplings are from the energies of collinear orders, with the relaxed crystal held. 12 runs were made, in cells of up to 32 atoms. The k-meshes have 18 to 48 points.", "The model leaves out anisotropy, which can hold a collinear order against a small gain.", "The Curie–Weiss temperature is much rougher than an ordering temperature, and can have the wrong sign where couplings compete.", "A coupling's neighbours are the number of such pairs that an atom of its first site has, on average.", "With the same couplings, quantum spins S would have mean-field and Curie–Weiss temperatures (S + 1)/S times as large as these classical ones.", "For Cr, Mn, Fe and Ni, r²SCAN's couplings are about 1.2 to 2.2 times too strong (judging by Alaei et al., arXiv:2504.15764). Classical spins order too low, which partly hides that in the temperature.", "The values leave out spin–orbit coupling.", "The remaining notes are on the crystal's structure and ground state.", "Without a U, the gap in r²SCAN+rVV10 of a compound with moments on an open d shell can be several times too narrow.", "With spin–orbit coupling a gap in r²SCAN+rVV10 is usually too narrow, so it needn't be nearer the real one than the gap without.", "r²SCAN+rVV10 can choose the wrong magnetic order, or give one to a crystal that really has none."], "caution": "Some of these results are doubtful; see the notes after them.", "structure": {"cell": {"a": 8.522, "c": 7.056}, "sites": [["K", "4c", 0, 0.5, 0], ["Mn", "2a", 0, 0, 0], ["Ge", "2b", 0, 0, 0.5], ["Te", "8i", 0.1685, 0.1685, 0.2668]], "relaxed_in": "r²SCAN+rVV10", "starting_structure": "a calculated one from the Alexandria database"}, "values": {"neel_temperature_K": null, "mean_field_temperature_K": null, "curie_weiss_temperature_K": -82, "model_keeps_the_order": false, "magnon_bandwidth_meV": null, "mean_spins_with_what_they_induce_μB": {"Mn": 5.0}, "chief_couplings": [{"pair": "Mn–Mn", "distance_Å": 6.98, "neighbours": 8, "spins": "half opposed", "J_meV": -1.5}, {"pair": "Mn–Mn", "distance_Å": 7.06, "neighbours": 2, "spins": "opposed", "J_meV": -4.64}]}, "ground_state": {"method": "r²SCAN+rVV10", "program": "dft", "energy_above_hull_meV_per_atom": 0, "magnetic_order": "antiferromagnetic"}, "notes_on_the_results": {"notes": ["They are fitted to E = −Σ J e·e over pairs of unit vectors, so a positive J favours parallel spins. There are 3 couplings, out to 8.5 Å, which take in those of longer bonds. Of the couplings, 1 is too small to tell from none, and taken as none. The fit misses the energies by 0.28 meV per spin, where those energies span 16 meV per spin. So large a misfit could hide weak couplings that matter, so the results are rough.", "All of one atom's couplings add up to: Mn +9.28 meV. In such a sum each counts as positive where it favours this order. In the model, parallel spins lie 15 meV per spin above this order, with the structure held.", "Cooled in UppASD, the model ends in a spiral or canted state, 0.96 meV per spin below this order. That gain is 17.2% of the cooled state's energy. In that state the Mn–Mn pairs at 6.98 Å that are parallel in this order have a mean cosine of −0.31, and the Mn–Mn pairs at 6.98 Å that are opposed in this order have a mean cosine of −0.31.", "In a classical Monte Carlo (UppASD) the cooled state orders at 18 K, against 43 K in mean field. Since that state isn't the collinear order that was calculated, neither of its temperatures is given as a value."]}, "run_times": {"this_property": ["r²SCAN+rVV10 single point, 10 runs (spin-polarised): from 17 s (16 atoms, 48 k-points) to 45 s (32 atoms, 24 k-points) on 16 vCPUs (Intel Xeon), summing to 4.5 min.", "r²SCAN+rVV10 single point, 2 runs (16 atoms, 36 k-points, spin-polarised): 50 to 73 s each on 4 vCPUs (Intel Xeon).", "UppASD, classical Heisenberg Monte Carlo temperature scan with the model's ground state (2 spins and 10 couplings per cell, supercells of some thousands of spins): 18 s on 16 vCPUs (AMD EPYC).", "Together these used 86 vCPU-minutes."]}}